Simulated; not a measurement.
{"formula": "CoTaNbO6", "space_group": "P4_2nm", "property": "band gap", "method": {"name": "HSE06, without phonons or spin–orbit coupling, but for the values that name the coupling", "program": "dft", "known_error": "In our tests on 44 magnetic insulators of 3d metals, HSE06 missed the measured gap, mostly an edge of absorption, by 0.7 eV on average, and was usually too wide."}, "notes": ["Whether the gap is direct is judged in the zone of the magnetic cell, which is twice as large as the crystal's primitive cell and folds its bands.", "Excitations within a partly filled d shell can absorb light far below this gap.", "That is with the moments along c, and is only an estimate, since a magnet's band edges may be other states in the two methods.", "The remaining notes are on the crystal's structure and ground state.", "r²SCAN+U can choose the wrong magnetic order, or give one to a crystal that really has none."], "values": {"band_gap_eV": 3.47, "gap_type": "indirect, but nearly direct", "least_direct_gap_eV": 3.5, "band_gap_with_spin_orbit_eV": 3.45, "sizes_of_the_largest_moments_within_atomic_spheres_μB": {"Co": 2.64}}, "structure": {"cell": {"a": 4.751, "c": 9.152}, "sites": [["Co", "2a", 0, 0, 0], ["Ta", "2a", 0, 0, 0.3314], ["Nb", "2a", 0, 0, 0.6694], ["O", "4c", 0.1889, 0.1889, 0.4997], ["O", "4c", 0.2042, 0.2042, 0.1765], ["O", "4c", 0.2047, 0.2047, 0.8236]], "relaxed_in": "r²SCAN+U (U = 2.3 eV on Co)", "starting_structure": "a calculated one from the Alexandria database"}, "ground_state": {"method": "r²SCAN+U", "program": "dft", "energy_above_hull_meV_per_atom": 12, "band_gap_eV": 2.71, "band_gap_with_spin_orbit_eV": 2.69, "magnetic_order": "antiferromagnetic"}, "notes_on_the_results": {"notes": ["The gap with spin–orbit coupling is HSE06's, less the 0.02 eV that the coupling takes from the gap in r²SCAN+U on this structure."]}, "run_times": {"this_property": ["HSE06 single point with band energies (36 atoms, 45 k-points, bands at 9 k-points, spin-polarised): 4.2 min on 32 vCPUs (AMD EPYC)."]}}